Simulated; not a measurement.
{"formula": "C12H8F12I2N2", "space_group": "P-1", "property": "Bader charges", "method": {"name": "r²SCAN+rVV10, with Bader's analysis of the density", "program": "our DFT code", "known_error": "In our tests on over 100 crystals, our DFT code's and VASP's mean charges of an element differed by 0.01 e in the median, and by about 0.3 e at most, in perchlorates, where our DFT code's match a calculation with all the electrons."}, "notes": ["Sites are numbered by element in the order of the structure's list, and are given only where an element's atoms differ by 0.05 e or more.", "A Bader charge is not an oxidation state: in a salt it's usually smaller, and in an alloy it also counts how the atoms share the space.", "Our own script averages the atoms' charges, and gives any maximum of the density on a bond between two like atoms of a non-metal or metalloid to those atoms.", "The values leave out spin–orbit coupling.", "The remaining notes are on the crystal's structure and ground state.", "In a crystal of molecules, the gap in r²SCAN+rVV10 was typically 35 to 45% narrower than by G₀W₀ in our tests.", "With spin–orbit coupling a gap in r²SCAN+rVV10 is usually too narrow, so it needn't be nearer the real one than the gap without."], "values": {"mean_charges_e": {"C": 0.81, "H": 0.06, "N": -1.35, "I": 0.21, "F": -0.66}, "charges_of_unlike_sites_e": {"C1": 0.96, "C2": 1.16, "C3": 1.3, "C4": 1.3, "C5": 0.09, "C6": 0.03, "H1": 0.02, "H2": 0.03, "H3": 0.09, "H4": 0.12}, "mean_basin_volumes_Å3": {"C": 6.6, "H": 6.3, "N": 22.0, "I": 44.5, "F": 14.5}}, "structure": {"cell": {"a": 5.194, "b": 6.682, "c": 13.685, "alpha": 74.67, "beta": 84.75, "gamma": 73.86}, "sites": [["C", "2i", 0.02, 0.29, 0.0964], ["C", "2i", 0.0323, 0.7369, 0.3245], ["C", "2i", 0.0617, 0.0356, 0.5405], ["C", "2i", 0.1518, 0.8329, 0.396], ["C", "2i", 0.2998, 0.1844, 0.0834], ["C", "2i", 0.3507, 0.0532, 0.0039], ["H", "2i", 0.2401, 0.9303, 0.0247], ["H", "2i", 0.2777, 0.1593, 0.9305], ["H", "2i", 0.3751, 0.0816, 0.157], ["H", "2i", 0.408, 0.309, 0.0621], ["N", "2i", 0.2031, 0.6237, 0.8941], ["I", "2i", 0.3496, 0.5729, 0.2359], ["F", "2i", 0.1003, 0.4016, 0.6203], ["F", "2i", 0.1421, 0.1036, 0.7381], ["F", "2i", 0.227, 0.1558, 0.4925], ["F", "2i", 0.2039, 0.8593, 0.6056], ["F", "2i", 0.2919, 0.9664, 0.339], ["F", "2i", 0.3194, 0.6696, 0.4587]], "relaxed_in": "r²SCAN+rVV10", "starting_structure": "a measured one from the Crystallography Open Database"}, "ground_state": {"method": "r²SCAN+rVV10", "program": "our DFT code", "energy_above_hull_meV_per_atom": 312, "magnetic_order": "none"}, "run_times": {"this_property": ["Our DFT code, r²SCAN+rVV10 single point with Bader charges (36 atoms, 100 k-points): 30 s on 16 vCPUs (AMD EPYC)."]}}